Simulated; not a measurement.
{"material": "amorphous Sn₅₇Zn₂₆Ge₁₇ oxide", "family": "amorphous oxide semiconductors", "design": {"base": "Sn", "second": "Ge", "second_percent": 17, "third": "Zn", "third_percent": 26, "fourth": null, "fourth_percent": 0}, "nominal_atomic_percent": {"Ge": 6.2, "O": 63.5, "Sn": 20.8, "Zn": 9.49}, "method": "One cell of this glass, which learned potentials quenched from the melt and DFT then relaxed. One cell's values scatter about the glass's. Springs kept the hot anions from pairing. So fast a quench leaves more disorder than a real glass has, and the composition may really crystallise or unmix. VASP then calculated the cells in r²SCAN+rVV10 at one k-point, without spin. A cell counts as relaxed if no force is over 0.15 eV/Å. A learned potential proposes how the ions follow a strain or a field, and directions in which it slides are pinned. That can leave one cell's modulus a fifth too high. The moduli are Voigt's averages, an upper bound. Neighbours are counted within 1.32 times the cation's usual distance to its three nearest anions, and their means are over the cations. The mean bond length averages each kind of bond's median. The formation energy is from the elements' crystals and molecules, whose runs had their own cutoff and k-meshes, with no correction. The electrons' responses are plain r²SCAN's. The spectrum is of independent electrons on a finer mesh, with the empty bands raised by HSE06's shift. Tauc's line is fitted where α is 30,000 to 200,000 per cm, and no gap is given where it ends well below the cells' lowest transitions. The index is at 633 nm, from ε∞ in a finite field, with that spectrum's dispersion.", "check_against_measurements": {"summary": "Against measurements on dense films and bulk glasses of oxides and oxynitrides, this method's mean error, and its root-mean-square error in a change, were: density 1% low and 5% (45 cases); Young's modulus 18% low and 21% (29 cases); index 1% high and 3% (34 cases); dielectric constant κ 3% low and 37% (76 cases); Tauc gap 13% low and 23% (31 cases, and 1 with no value). Over amorphous materials of all sorts, they were 1% high and 2% for 50 bond lengths, and 1% high and 13% for 53 coordination numbers. No formation energy or thermal conductivity was compared.", "properties": {"density": {"bar": "met", "least_change_taken_as_resolved": "12%"}, "Young's modulus": {"bar": "missed, with an error in a change of 21% (23% among films), against a bar of 11% and 64% for predicting no change", "least_change_taken_as_resolved": "26%"}, "refractive index": {"bar": "missed, with an error in a change of 4.1% among films, against a bar of 3.5% and 19% for predicting no change", "least_change_taken_as_resolved": "7%"}, "dielectric constant κ": {"bar": "missed, with an error in a change of 37% (45% among films), against a bar of 15% and 90% for predicting no change", "least_change_taken_as_resolved": "57%"}, "mean bond length": {"bar": "missed, with an error in a change of 2.7% among films, against a bar of 2% and 22% for predicting no change", "least_change_taken_as_resolved": "4%"}, "mean coordination number": {"bar": "missed, with an error in a change of 13% (15% among films), against a bar of 10% and 69% for predicting no change", "least_change_taken_as_resolved": "17%"}}}, "atoms_in_the_cell": {"Ge": 6, "O": 63, "Sn": 21, "Zn": 9}, "density_g_per_cm3": 6.257, "youngs_modulus_gpa": 135.659, "mean_coordination": 5.417, "mean_bond_length_angstrom": 2.023, "formation_energy_ev_per_atom": -1.71, "bulk_modulus_gpa": 117.377, "shear_modulus_gpa": 51.882, "failures": [], "structure_from_the_learned_potential": {"cubic_cell_side_angstrom": 10.66, "positions_angstrom": {"Ge": [[2.978, 0.676, 4.292], [6.484, 9.725, 0.662], [1.612, 3.701, 7.135], [0.447, 2.367, 9.767], [9.896, 1.11, 2.243], [5.999, 7.606, 8.927]], "O": [[7.845, 9.221, 4.258], [7.759, 7.502, 8.804], [6.462, 3.66, 4.994], [8.788, 6.897, 6.17], [7.57, 4.645, 8.731], [5.465, 5.875, 3.252], [6.716, 5.592, 0.262], [2.241, 6.936, 3.311], [5.134, 3.845, 7.564], [0.688, 6.232, 5.372], [2.875, 9.576, 8.253], [8.933, 7.053, 0.889], [9.681, 10.17, 1.539], [5.466, 8.591, 4.84], [7.42, 10.229, 9.9], [5.2, 0.189, 5.976], [2.618, 0.471, 6.18], [7.338, 2.199, 7.454], [2.3, 5.267, 7.806], [10.492, 9.698, 4.092], [9.474, 4.492, 0.275], [9.46, 1.837, 9.54], [8.153, 9.61, 6.777], [0.631, 4.241, 2.707], [10.491, 9.36, 8.953], [10.27, 0.793, 6.718], [4.413, 0.457, 3.212], [4.684, 1.011, 8.629], [3.67, 5.057, 5.159], [5.593, 8.191, 10.497], [3.207, 1.555, 0.801], [0.901, 6.417, 0.881], [5.653, 8.575, 7.524], [4.451, 3.741, 0.408], [1.499, 3.663, 10.492], [7.473, 1.118, 4.705], [10.122, 7.182, 3.287], [0.227, 3.395, 8.196], [3.432, 7.418, 6.165], [1.202, 3.578, 5.484], [1.405, 0.892, 9.306], [4.96, 10.609, 0.31], [4.299, 7.935, 2.05], [8.582, 2.262, 1.953], [9.815, 1.558, 3.959], [3.908, 2.36, 4.93], [2.756, 2.632, 7.801], [0.767, 8.648, 6.485], [6.065, 2.926, 2.648], [6.214, 6.085, 6.339], [8.629, 4.817, 3.319], [0.418, 1.746, 1.029], [6.68, 0.336, 1.969], [1.775, 1.412, 3.286], [10.432, 6.209, 8.844], [3.144, 4.104, 2.811], [7.001, 8.491, 1.885], [3.067, 6.634, 10.22], [2.102, 9.427, 0.474], [2.77, 9.394, 4.45], [8.895, 3.786, 5.854], [5.092, 6.099, 8.785], [6.582, 2.442, 10.333]], "Sn": [[5.232, 1.86, 1.187], [1.817, 4.992, 4.201], [1.033, 10.313, 7.579], [9.138, 10.614, 5.243], [1.479, 5.577, 9.742], [5.919, 6.832, 1.569], [4.304, 1.867, 6.847], [8.063, 2.921, 3.865], [3.938, 9.319, 6.41], [6.133, 10.437, 3.97], [7.126, 4.165, 6.796], [9.947, 5.629, 1.951], [4.872, 3.973, 3.858], [1.973, 2.807, 1.811], [7.143, 7.999, 5.959], [4.225, 5.771, 6.964], [0.987, 8.154, 4.505], [3.264, 0.119, 9.923], [2.542, 7.593, 1.218], [5.707, 4.254, 9.693], [8.633, 6.005, 9.878]], "Zn": [[9.424, 5.564, 4.955], [10.461, 7.152, 7.176], [8.952, 8.593, 2.589], [0.221, 9.814, 0.088], [4.164, 7.324, 4.019], [8.624, 9.391, 8.635], [9.28, 2.326, 7.457], [6.663, 1.059, 8.845], [8.405, 2.86, 0.154]]}}, "structure_relaxed_by_dft": {"cubic_cell_side_angstrom": 10.629, "positions_angstrom": {"Ge": [[2.959, 0.68, 4.266], [6.479, 9.684, 0.668], [1.599, 3.682, 7.107], [0.432, 2.357, 9.743], [9.887, 1.11, 2.252], [5.979, 7.587, 8.899]], "O": [[7.845, 9.188, 4.253], [7.739, 7.473, 8.761], [6.428, 3.636, 4.991], [8.76, 6.872, 6.153], [7.542, 4.622, 8.708], [5.453, 5.862, 3.268], [6.697, 5.56, 0.266], [2.234, 6.91, 3.305], [5.112, 3.835, 7.54], [0.691, 6.21, 5.373], [2.873, 9.52, 8.244], [8.906, 7.046, 0.873], [9.644, 10.144, 1.537], [5.464, 8.574, 4.823], [7.41, 10.188, 9.872], [5.191, 0.2, 5.947], [2.6, 0.465, 6.173], [7.294, 2.188, 7.42], [2.289, 5.253, 7.78], [10.488, 9.687, 4.067], [9.455, 4.467, 0.263], [9.412, 1.808, 9.51], [8.132, 9.595, 6.763], [0.618, 4.223, 2.691], [10.478, 9.313, 8.923], [10.249, 0.793, 6.705], [4.409, 0.469, 3.18], [4.666, 0.985, 8.597], [3.643, 5.019, 5.164], [5.594, 8.158, 10.48], [3.197, 1.554, 0.785], [0.902, 6.397, 0.882], [5.635, 8.562, 7.501], [4.417, 3.75, 0.432], [1.51, 3.66, 10.448], [7.456, 1.117, 4.681], [10.095, 7.161, 3.287], [0.215, 3.382, 8.171], [3.418, 7.406, 6.134], [1.182, 3.549, 5.454], [1.402, 0.889, 9.269], [4.946, 10.558, 0.32], [4.288, 7.91, 2.048], [8.567, 2.259, 1.954], [9.804, 1.574, 3.968], [3.881, 2.349, 4.902], [2.753, 2.62, 7.776], [0.753, 8.628, 6.456], [6.05, 2.923, 2.641], [6.194, 6.075, 6.322], [8.578, 4.818, 3.296], [0.418, 1.744, 1.006], [6.687, 0.332, 1.969], [1.763, 1.419, 3.244], [10.405, 6.19, 8.819], [3.135, 4.107, 2.797], [6.975, 8.452, 1.915], [3.072, 6.63, 10.19], [2.092, 9.408, 0.488], [2.768, 9.376, 4.42], [8.87, 3.777, 5.829], [5.068, 6.08, 8.764], [6.535, 2.426, 10.307]], "Sn": [[5.21, 1.833, 1.206], [1.804, 4.97, 4.187], [1.041, 10.281, 7.554], [9.127, 10.59, 5.225], [1.483, 5.572, 9.71], [5.899, 6.796, 1.574], [4.312, 1.874, 6.822], [8.033, 2.92, 3.849], [3.931, 9.306, 6.403], [6.124, 10.403, 3.947], [7.11, 4.166, 6.775], [9.908, 5.615, 1.94], [4.852, 3.966, 3.849], [1.974, 2.824, 1.775], [7.13, 7.984, 5.949], [4.205, 5.761, 6.943], [0.991, 8.131, 4.491], [3.253, 0.115, 9.896], [2.531, 7.581, 1.22], [5.668, 4.231, 9.669], [8.608, 5.979, 9.84]], "Zn": [[9.403, 5.55, 4.931], [10.443, 7.113, 7.15], [8.927, 8.57, 2.578], [0.211, 9.8, 0.084], [4.147, 7.326, 4.016], [8.615, 9.364, 8.615], [9.239, 2.308, 7.447], [6.646, 1.04, 8.816], [8.358, 2.841, 0.153]]}}, "run_times": ["melt and quench on the learned potential PET-MAD-S 1.6 (with VASP's single points, to correct its pressure), 6 runs (99 to 101 atoms): 3,376 to 7,480 s each on 16 vCPUs (AMD EPYC, Intel Xeon).", "r²SCAN+rVV10 relaxation in VASP, 6 runs (99 to 101 atoms): 635 to 2,625 s each on 16 vCPUs (AMD EPYC, Intel Xeon).", "r²SCAN response to a field in VASP, 4 runs (99 to 101 atoms): 2,426 to 3,348 s each on 16 vCPUs (AMD EPYC).", "r²SCAN+rVV10 force constants in VASP, 4 runs (99 to 101 atoms): 1,610 to 2,382 s each on 16 vCPUs (AMD EPYC).", "r²SCAN+rVV10 elastic constants in VASP, 6 runs (99 to 101 atoms): 1,873 to 4,549 s each on 16 vCPUs (AMD EPYC, Intel Xeon).", "HSE06 levels in VASP, 4 runs (99 to 101 atoms): 377 to 501 s each on 16 vCPUs (AMD EPYC).", "r²SCAN optical spectrum in VASP, 4 runs (99 to 101 atoms): 1,801 to 2,661 s each on 16 vCPUs (AMD EPYC)."]}